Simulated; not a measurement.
{"formula": "PtIn2", "space_group": "C2/m", "property": "plasma frequency and Fermi velocity", "method": {"name": "r²SCAN", "program": "The DFT code and BoltzTraP2 26.3.1", "known_error": "In our tests on 28 metals, its plasma frequencies missed the measured ones by 13% in the median and were mostly too high, most of all in the magnets Fe and FeSn, at 1.7 and 2.6 times the measured."}, "notes": ["BoltzTraP2 interpolated the bands from 1214 irreducible k-points. The sums over the Fermi surface are at 300 K, without spin–orbit coupling. The plasma frequency is Drude's, unscreened. All electrons are taken to have one mean free path λ, which isn't calculated. Correlations that make electrons heavier are left out."], "structure": {"cell": {"a": 9.71, "b": 3.82, "c": 7.64, "beta": 117.76}, "sites": [["Pt", "4i", 0.1443, 0, 0.182], ["In", "4i", 0.1619, 0, 0.5677], ["In", "4i", 0.4067, 0, 0.1216]], "relaxed_in": "r²SCAN", "starting_structure": "a calculated one from the Alexandria database"}, "values": {"plasma_frequency_eV": 5.34, "rms_fermi_velocity_1e5_m_per_s": 8.29, "resistivity_times_mean_free_path_1e-16_ohm_m2": 15.6, "lowest_plasma_frequency_eV": 4.42, "highest_plasma_frequency_eV": 5.76, "resistivity_times_mean_free_path_along_best_axis_1e-16_ohm_m2": 13.7, "resistivity_times_mean_free_path_along_worst_axis_1e-16_ohm_m2": 20.6}, "ground_state": {"method": "r²SCAN", "program": "dft", "energy_above_hull_meV_per_atom": 105, "magnetic_order": "none"}, "notes_on_the_results": {"notes": ["The plasma frequency is 5.76 eV along b, 5.72 at 10° from c and 4.42 at 10° from the normal to the bc plane, with a root mean square of 5.34. On their own k-mesh, these sums have 0.33 states per eV and atom at the Fermi level.", "The resistivity times λ is 13.7 × 10⁻¹⁶ Ω m² at 7° from c, 14.1 along b and 20.6 at 7° from the normal to the bc plane, with a harmonic mean of 15.6.", "The remaining notes are on the crystal's structure and ground state.", "The crystal lies 105 meV per atom above another structure of this formula, a measured one (COD 9009697) in space group Fm-3m."]}, "run_times": {"this_property": ["r²SCAN single point with band energies (6 atoms, 384 k-points, bands at 163 k-points): 22 s on 4 vCPUs (Intel Xeon).", "r²SCAN single point with band energies, 4 runs (6 atoms, 384 k-points): from 5 s to 15 s (both of those: bands at 320 k-points) on 16 vCPUs, summing to 38 s.", "BoltzTraP2, band interpolation and Boltzmann transport, 3 runs (6 atoms, 4 bands): from 11 s (163 irreducible k-points) to 15 s (1,214 irreducible k-points) on 4 vCPUs (Intel Xeon), summing to 37 s.", "Together these used 14 vCPU-minutes."]}}